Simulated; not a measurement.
{"material": "amorphous Be₀.₈Al₀.₂O₁.₁ on 4H-SiC", "family": "amorphous insulators on GaN and silicon carbide", "design": {"channel": "4H-SiC", "host": "Be", "guest": "Al", "share": 0.2, "nitrogen": 0}, "what": "one cell of amorphous Be₀.₈Al₀.₂O₁.₁", "formula": "Al14Be56O77", "method": "Quenched from the melt with the learned potential PET-MAD, which also gave the vibrations, and relaxed with its cell in r²SCAN (our DFT code). The gap with vibrations is from one snapshot, so its difference from the gap at rest is noisy. A gap is at Γ. It passes over one filled level for every 20 anions, and up to as many empty ones that are spread over fewer than ten atoms. The optical permittivity is from r²SCAN in VASP.", "check_against_measurements": {"summary": "Barriers for holes were compared with 18 photoemission values from three groups, mostly of simple oxides on GaN. A change of insulator within one group's values was 0.63 eV off, against 1.03 eV for predicting no change, but among the metal oxides alone it was hardly better than predicting no change. Barriers for electrons failed the same check (1.6 eV off, no better than no change), and oxynitrides, the interface's own dipole and the other properties are unchecked.", "properties": {"barrier for holes": {"bar": "missed, with an error in a change of 0.63 eV, where 0.5 was allowed and predicting no change gives 1.03", "least_change_taken_as_resolved": "0.65 eV"}}, "failed": {"barrier for electrons": "an error in a change of 1.63 eV, against a bar of 0.50 and 1.60 for predicting no change"}}, "known_limit": "Against 12 measured cases on GaN and SiC, ten of this method's conduction edges were within about 0.8 eV, as often high as low. MgO's was about 3 eV too low, and that of an oxide of Al and Ti 1.5 eV too high. So a change in the barrier for electrons between insulators was no better than predicting none.", "caveats": ["By our own rule, a cell is partly crystallised if its cations' strongest Bragg peak is over half a perfect crystal's. Glassy ones have 0.15 to 0.4 of it, and some lie between.", "The hybrid's gaps of these glasses can miss those of real films by about 2 eV either way. Silica's is 9.9 eV against a measured 8.9 (Afanas'ev and Stesmans, 2000), and MgO's barriers on GaN are 2.3 eV for holes and 0.1 for electrons, against a measured 1.2 and 2.8 (Supardan and colleagues, 2019)."], "quench_ps": 15.3, "partly_crystallised": false, "density_g_cm3": 2.541, "optical_permittivity_zz": 2.655, "gap_ev": {"r2scan": 5.198, "hse06": 6.328, "dielectric_dependent_pbe0": 8.335, "dielectric_dependent_pbe0_with_vibrations": 7.912}, "cations": {"Al": {"anions_around": 4.357, "median_bond_angstrom": 1.791}, "Be": {"anions_around": 3.446, "median_bond_angstrom": 1.588}}, "largest_force_left_ev_angstrom": 0.052, "structure_from_learned_potential": {"lattice_angstrom": [[11.135, 0.0, 0.0], [0.0, 11.135, 0.0], [0.0, 0.0, 11.135]], "sites_fractional": [["Be", 0.4655, 0.6625, 0.9294], ["Be", 0.8354, 0.5267, 0.8439], ["O", 0.6572, 0.9144, 0.0117], ["O", 0.8077, 0.709, 0.0781], ["O", 0.3999, 0.692, 0.0545], ["O", 0.8637, 0.9804, 0.9632], ["O", 0.1243, 0.5451, 0.6844], ["O", 0.59, 0.3143, 0.5507], ["Be", 0.8224, 0.382, 0.0398], ["O", 0.6039, 0.4174, 0.3338], ["O", 0.0875, 0.9512, 0.7792], ["Be", 0.417, 0.3338, 0.0994], ["O", 0.1666, 0.4856, 0.0244], ["Be", 0.1601, 0.0424, 0.8553], ["O", 0.2953, 0.0878, 0.8567], ["O", 0.8805, 0.1256, 0.1715], ["O", 0.1108, 0.1205, 0.1672], ["Be", 0.7647, 0.0625, 0.2424], ["Be", 0.7213, 0.0324, 0.9274], ["Al", 0.2263, 0.3657, 0.9413], ["Be", 0.1034, 0.8253, 0.0947], ["O", 0.5889, 0.5961, 0.7007], ["Be", 0.6476, 0.6681, 0.5873], ["O", 0.9772, 0.7808, 0.6251], ["Al", 0.476, 0.5955, 0.1599], ["O", 0.7181, 0.6038, 0.8777], ["O", 0.7288, 0.7697, 0.6821], ["O", 0.5445, 0.7612, 0.8661], ["Be", 0.0326, 0.4449, 0.9686], ["Be", 0.5964, 0.8815, 0.8885], ["Be", 0.1249, 0.0377, 0.4456], ["Al", 0.4724, 0.8209, 0.3396], ["Be", 0.2716, 0.8886, 0.6256], ["O", 0.7092, 0.193, 0.6922], ["Be", 0.7474, 0.6403, 0.2002], ["Be", 0.3822, 0.0761, 0.7441], ["O", 0.4915, 0.1584, 0.7242], ["O", 0.7615, 0.0762, 0.3916], ["O", 0.2545, 0.5013, 0.3873], ["O", 0.9771, 0.5551, 0.8886], ["Be", 0.7907, 0.5957, 0.3928], ["Al", 0.8157, 0.8674, 0.0764], ["O", 0.9114, 0.1672, 0.563], ["O", 0.5992, 0.3698, 0.792], ["Al", 0.9819, 0.0599, 0.0682], ["O", 0.3793, 0.9662, 0.6584], ["Be", 0.9797, 0.1661, 0.2614], ["Be", 0.2116, 0.2223, 0.166], ["Al", 0.5647, 0.974, 0.1245], ["Be", 0.7253, 0.2872, 0.5849], ["O", 0.2843, 0.3928, 0.6014], ["Be", 0.8727, 0.7273, 0.7091], ["O", 0.8973, 0.2008, 0.8014], ["O", 0.9288, 0.8353, 0.3725], ["Be", 0.0941, 0.8572, 0.6623], ["Al", 0.1237, 0.2957, 0.3953], ["O", 0.4627, 0.6656, 0.3046], ["Be", 0.7045, 0.4235, 0.24], ["Al", 0.619, 0.2317, 0.079], ["Be", 0.4858, 0.6266, 0.4347], ["O", 0.2037, 0.3244, 0.2558], ["Be", 0.3601, 0.1432, 0.9701], ["O", 0.8274, 0.3766, 0.5768], ["Be", 0.3272, 0.454, 0.7177], ["Be", 0.2086, 0.8449, 0.4321], ["O", 0.065, 0.1061, 0.9395], ["Be", 0.4679, 0.6093, 0.6266], ["O", 0.9131, 0.5936, 0.4672], ["O", 0.46, 0.8736, 0.1873], ["Be", 0.1576, 0.5954, 0.3574], ["O", 0.5007, 0.3066, 0.9928], ["O", 0.5234, 0.719, 0.5299], ["O", 0.4676, 0.5108, 0.5051], ["Be", 0.3604, 0.8145, 0.1055], ["Be", 0.4859, 0.3557, 0.2961], ["Be", 0.6051, 0.5144, 0.8169], ["Be", 0.8837, 0.0971, 0.4497], ["Al", 0.4661, 0.9666, 0.5225], ["O", 0.1954, 0.1608, 0.4385], ["O", 0.082, 0.3346, 0.8856], ["Be", 0.1157, 0.585, 0.1039], ["Be", 0.8037, 0.8244, 0.3153], ["O", 0.9181, 0.7748, 0.8477], ["Be", 0.4321, 0.1372, 0.1801], ["O", 0.8458, 0.9838, 0.7036], ["Be", 0.0066, 0.9299, 0.3061], ["Be", 0.6466, 0.6974, 0.7835], ["Be", 0.6092, 0.0804, 0.7062], ["Be", 0.3307, 0.1668, 0.3948], ["O", 0.808, 0.3978, 0.903], ["O", 0.1421, 0.7142, 0.4257], ["Be", 0.0124, 0.2185, 0.8708], ["O", 0.7024, 0.5563, 0.5051], ["O", 0.9483, 0.4154, 0.0821], ["Be", 0.0054, 0.5575, 0.7481], ["Be", 0.5612, 0.2756, 0.6965], ["Al", 0.9903, 0.7298, 0.4762], ["Be", 0.4861, 0.243, 0.4862], ["O", 0.3233, 0.1084, 0.254], ["O", 0.7665, 0.9164, 0.2176], ["O", 0.3966, 0.4555, 0.1844], ["Be", 0.1527, 0.4324, 0.6048], ["O", 0.7207, 0.3454, 0.1269], ["Be", 0.5997, 0.4522, 0.4753], ["Be", 0.9821, 0.6874, 0.937], ["O", 0.6481, 0.9805, 0.8079], ["O", 0.0745, 0.7046, 0.0417], ["Al", 0.7491, 0.2692, 0.8349], ["O", 0.5007, 0.5326, 0.9126], ["Be", 0.8591, 0.1248, 0.6873], ["O", 0.9924, 0.0646, 0.3698], ["O", 0.0639, 0.3607, 0.5282], ["O", 0.8149, 0.5093, 0.2669], ["Be", 0.2289, 0.6459, 0.6875], ["Be", 0.7199, 0.9171, 0.6845], ["O", 0.6975, 0.1689, 0.9493], ["O", 0.3537, 0.8673, 0.4373], ["O", 0.7379, 0.707, 0.3215], ["O", 0.2135, 0.779, 0.684], ["O", 0.4903, 0.258, 0.1969], ["Be", 0.9408, 0.303, 0.5573], ["O", 0.1512, 0.9295, 0.3291], ["Be", 0.7063, 0.635, 0.0121], ["O", 0.4414, 0.116, 0.4705], ["O", 0.2889, 0.2547, 0.0472], ["Be", 0.2809, 0.4357, 0.2678], ["Be", 0.8346, 0.5196, 0.5698], ["O", 0.9837, 0.3019, 0.3121], ["O", 0.447, 0.0705, 0.0559], ["O", 0.235, 0.8798, 0.1071], ["Be", 0.3472, 0.434, 0.4813], ["O", 0.0807, 0.556, 0.2411], ["O", 0.353, 0.59, 0.7019], ["O", 0.998, 0.91, 0.1381], ["O", 0.6263, 0.9924, 0.5907], ["O", 0.3401, 0.383, 0.8364], ["O", 0.1561, 0.9334, 0.5455], ["O", 0.3972, 0.3146, 0.4022], ["Al", 0.2158, 0.0021, 0.2092], ["O", 0.641, 0.0994, 0.1772], ["Be", 0.4778, 0.3942, 0.8881], ["Al", 0.9613, 0.4447, 0.2363], ["Al", 0.9366, 0.9308, 0.8209], ["O", 0.6311, 0.5923, 0.1242], ["Be", 0.665, 0.0043, 0.4536], ["O", 0.873, 0.5729, 0.7026], ["O", 0.5711, 0.9268, 0.3935]]}, "structure_after_r2scan": {"lattice_angstrom": [[11.116, -0.046, 0.009], [-0.046, 11.127, 0.051], [0.009, 0.051, 11.17]], "sites_fractional": [["Be", 0.4647, 0.6614, 0.9303], ["Be", 0.8345, 0.5268, 0.8449], ["O", 0.6559, 0.9151, 0.0098], ["O", 0.8101, 0.7093, 0.0769], ["O", 0.398, 0.6906, 0.0545], ["O", 0.8596, 0.9856, 0.9578], ["O", 0.1241, 0.5433, 0.6848], ["O", 0.5875, 0.3158, 0.5541], ["Be", 0.8228, 0.3807, 0.0402], ["O", 0.6059, 0.4147, 0.3356], ["O", 0.0846, 0.9529, 0.779], ["Be", 0.4176, 0.3354, 0.1016], ["O", 0.168, 0.4849, 0.0225], ["Be", 0.1584, 0.0435, 0.8541], ["O", 0.2946, 0.0853, 0.8558], ["O", 0.8843, 0.1251, 0.1706], ["O", 0.113, 0.1184, 0.1669], ["Be", 0.7658, 0.0613, 0.2391], ["Be", 0.7201, 0.0329, 0.9264], ["Al", 0.2265, 0.3677, 0.9375], ["Be", 0.1043, 0.8255, 0.0862], ["O", 0.5895, 0.5949, 0.7018], ["Be", 0.648, 0.6686, 0.5886], ["O", 0.9769, 0.7791, 0.6262], ["Al", 0.4765, 0.5976, 0.162], ["O", 0.7186, 0.6043, 0.8786], ["O", 0.7289, 0.77, 0.6827], ["O", 0.5442, 0.7603, 0.8656], ["Be", 0.033, 0.4459, 0.9676], ["Be", 0.5959, 0.8811, 0.8881], ["Be", 0.1283, 0.0412, 0.4518], ["Al", 0.4693, 0.8256, 0.3332], ["Be", 0.269, 0.8886, 0.6319], ["O", 0.7086, 0.1933, 0.6925], ["Be", 0.7488, 0.6414, 0.1982], ["Be", 0.3826, 0.0722, 0.7446], ["O", 0.4903, 0.1573, 0.7247], ["O", 0.7614, 0.0772, 0.3886], ["O", 0.2508, 0.495, 0.3875], ["O", 0.9768, 0.5558, 0.8882], ["Be", 0.7916, 0.5949, 0.3916], ["Al", 0.8267, 0.868, 0.0753], ["O", 0.9084, 0.1695, 0.5622], ["O", 0.5998, 0.3692, 0.7936], ["Al", 0.9832, 0.0611, 0.0647], ["O", 0.3806, 0.9616, 0.66], ["Be", 0.9809, 0.166, 0.2619], ["Be", 0.1995, 0.2306, 0.1542], ["Al", 0.5622, 0.976, 0.1181], ["Be", 0.723, 0.2888, 0.5861], ["O", 0.2851, 0.3929, 0.6021], ["Be", 0.8718, 0.7276, 0.711], ["O", 0.897, 0.2036, 0.799], ["O", 0.9267, 0.8359, 0.3803], ["Be", 0.0915, 0.8563, 0.6652], ["Al", 0.1283, 0.2979, 0.3951], ["O", 0.463, 0.6687, 0.306], ["Be", 0.7068, 0.4202, 0.2419], ["Al", 0.6184, 0.2318, 0.079], ["Be", 0.4853, 0.6319, 0.4372], ["O", 0.2067, 0.3212, 0.2529], ["Be", 0.356, 0.1421, 0.9694], ["O", 0.8264, 0.3778, 0.5759], ["Be", 0.3286, 0.4547, 0.7167], ["Be", 0.209, 0.844, 0.4329], ["O", 0.066, 0.1108, 0.9374], ["Be", 0.4684, 0.6123, 0.6287], ["O", 0.9138, 0.5912, 0.4667], ["O", 0.4603, 0.8727, 0.1816], ["Be", 0.1572, 0.5936, 0.3579], ["O", 0.5014, 0.3097, 0.9957], ["O", 0.5228, 0.721, 0.535], ["O", 0.4672, 0.5127, 0.5034], ["Be", 0.3588, 0.8139, 0.1023], ["Be", 0.4888, 0.3502, 0.3003], ["Be", 0.605, 0.5141, 0.8183], ["Be", 0.881, 0.0998, 0.4504], ["Al", 0.4668, 0.9611, 0.523], ["O", 0.1982, 0.1623, 0.4404], ["O", 0.0817, 0.3382, 0.8824], ["Be", 0.1196, 0.5846, 0.1018], ["Be", 0.8049, 0.8251, 0.3144], ["O", 0.9174, 0.776, 0.8486], ["Be", 0.4305, 0.135, 0.183], ["O", 0.845, 0.9848, 0.7019], ["Be", 0.0065, 0.9344, 0.3292], ["Be", 0.646, 0.6972, 0.7843], ["Be", 0.6083, 0.0802, 0.7047], ["Be", 0.3338, 0.1595, 0.3957], ["O", 0.808, 0.3975, 0.9039], ["O", 0.1422, 0.7122, 0.4271], ["Be", 0.0124, 0.2215, 0.8671], ["O", 0.7019, 0.5588, 0.5054], ["O", 0.9494, 0.4151, 0.082], ["Be", 0.0048, 0.5558, 0.7481], ["Be", 0.5595, 0.2758, 0.6993], ["Al", 0.9907, 0.7269, 0.4791], ["Be", 0.4843, 0.2414, 0.4916], ["O", 0.3325, 0.0929, 0.2642], ["O", 0.7742, 0.9165, 0.2152], ["O", 0.396, 0.4573, 0.1839], ["Be", 0.1532, 0.4315, 0.6052], ["O", 0.7216, 0.3441, 0.1285], ["Be", 0.5986, 0.4537, 0.4755], ["Be", 0.9829, 0.6875, 0.9365], ["O", 0.6465, 0.9804, 0.8061], ["O", 0.0784, 0.7022, 0.038], ["Al", 0.7485, 0.2696, 0.8349], ["O", 0.5002, 0.5323, 0.9126], ["Be", 0.8568, 0.1265, 0.6868], ["O", 0.9932, 0.0674, 0.3753], ["O", 0.0652, 0.3596, 0.5279], ["O", 0.8161, 0.508, 0.2669], ["Be", 0.2277, 0.6456, 0.6909], ["Be", 0.7191, 0.9177, 0.6836], ["O", 0.6955, 0.1693, 0.949], ["O", 0.3527, 0.866, 0.4342], ["O", 0.741, 0.7061, 0.3193], ["O", 0.2102, 0.7788, 0.6895], ["O", 0.4881, 0.2569, 0.1986], ["Be", 0.94, 0.3048, 0.5559], ["O", 0.1477, 0.929, 0.3308], ["Be", 0.7065, 0.6379, 0.0119], ["O", 0.443, 0.1133, 0.4759], ["O", 0.2859, 0.255, 0.0434], ["Be", 0.2818, 0.4345, 0.2664], ["Be", 0.8337, 0.5205, 0.57], ["O", 0.9872, 0.3018, 0.3115], ["O", 0.4441, 0.0734, 0.0559], ["O", 0.2348, 0.8799, 0.1082], ["Be", 0.3481, 0.4333, 0.4814], ["O", 0.0835, 0.5555, 0.2394], ["O", 0.3525, 0.5914, 0.7015], ["O", 0.9954, 0.9061, 0.1144], ["O", 0.6266, 0.9922, 0.5893], ["O", 0.3418, 0.3825, 0.8345], ["O", 0.1572, 0.9335, 0.5474], ["O", 0.3984, 0.3126, 0.4046], ["Al", 0.2171, 0.0007, 0.2114], ["O", 0.6408, 0.0978, 0.1753], ["Be", 0.4778, 0.3943, 0.8899], ["Al", 0.9622, 0.4447, 0.2356], ["Al", 0.9333, 0.9327, 0.8208], ["O", 0.6307, 0.5956, 0.1242], ["Be", 0.6635, 0.0061, 0.4512], ["O", 0.872, 0.5725, 0.7033], ["O", 0.5708, 0.9256, 0.3925]]}, "run_times": ["r²SCAN and HSE06 on the channel's crystal in our DFT code (8 atoms): 8 s on 16 vCPUs (Intel Xeon).", "melt, quench and vibrations of the glass with PET-MAD, 6 runs (147 atoms): 2,526 to 6,368 s each on 4 vCPUs (AMD EPYC).", "r²SCAN relaxation of the glass in our DFT code, 6 runs (147 atoms): 114 to 233 s each on 16 vCPUs (AMD EPYC).", "levels of the glass in our DFT code, once with HSE06 and twice with dielectric-dependent PBE0, 6 runs (147 atoms): 139 to 283 s each on 16 vCPUs (AMD EPYC, Intel Xeon).", "melt and quench of the insulator on the channel with PET-MAD, 10 runs (306 atoms): 818 to 2,389 s each on 16 vCPUs (AMD EPYC, Intel Xeon).", "r²SCAN relaxation of the stack in our DFT code, 10 runs (402 atoms): 170 to 422 s each on 16 vCPUs (AMD EPYC, Intel Xeon)."]}